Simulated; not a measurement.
{"formula": "SrIrGe", "space_group": "P6_3/mmc", "property": "Mössbauer parameters", "of": {"nucleus": "193Ir"}, "method": {"name": "r²SCAN", "program": "dft", "known_error": "These runs use's own PAW data, which differ from the ground state's."}, "notes": ["Spin–orbit coupling is left out, which can move the gradients at and beside Ir. In our tests it moved some heavy elements' by next to nothing, and Bi's in Bi₂Se₃ by over half."], "caution": "The crystal's structure or ground state is in some doubt; see the notes after the results.", "structure": {"cell": {"a": 4.172, "c": 9.411}, "sites": [["Sr", "2a", 0, 0, 0], ["Ir", "2c", "1/3", "2/3", 0.25], ["Ge", "2d", "1/3", "2/3", 0.75]], "relaxed_in": "r²SCAN", "starting_structure": "a calculated one from the Alexandria database"}, "values": {"sites": {"Ir": {"isomer_shift_mm_per_s": 0.99, "quadrupole_splitting_mm_per_s": 2.05, "Vzz_1e21_V_per_m2": 13.3, "asymmetry": 0, "Vzz_axis": "along c"}}}, "ground_state": {"method": "r²SCAN", "program": "dft", "energy_above_hull_meV_per_atom": 48, "magnetic_order": "none"}, "notes_on_the_results": {"notes": ["The parameters are for atoms at rest. Velocities are for the γ ray of 73 keV. The splitting has the sign of eQVzz, for the ground level's tabulated quadrupole moment Q of +751 mb (Stone, IAEA, INDC(NDS)-0833, 2021).", "By Löwdin's projections in the DFT code, Ir's d orbitals hold 8.18 electrons, and dxy + dx²−y² − (dxz + dyz)/2 − dz² is −0.24, with z along the axis of Vzz. These counts move charge from anions to cations, so they compare only between sites with like neighbours, and to about 0.03 electron. A positive imbalance makes Vzz more positive, but uneven p orbitals, which aren't counted, often outweigh it.", "The isomer shift is against Ir metal, from the density at the nucleus by a straight line that is fitted to the measured shifts of 7 sites. So few sites make the known error itself unsure, and five of them are complex ions, which we calculated in salts of our own choice.", "The remaining notes are on the crystal's structure and ground state.", "Another structure of this formula, one from Alexandria in space group P4/nmm, lies 36 meV per atom below the crystal."]}, "run_times": {"this_property": ["r²SCAN single point with electric field gradients (6 atoms, 3,600 k-points): 58 s on 4 vCPUs (Intel Xeon).", "r²SCAN single point with electric field gradients on a coarser k-mesh as a check (6 atoms, 1,575 k-points): 25 s on 4 vCPUs (Intel Xeon).", "r²SCAN single point (6 atoms, 864 k-points): 15 s on 4 vCPUs (Intel Xeon).", "Together these used 6.5 vCPU-minutes."]}}